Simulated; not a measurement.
{"formula": "KCr2Cl6", "space_group": "P-31m", "property": "effective masses", "method": {"name": "r²SCAN+U+rVV10 without spin–orbit coupling or phonons, as the bare bands' conductivity masses, averaged over each edge's carriers at 300 K", "program": "The DFT code and BoltzTraP2 26.3.1"}, "notes": ["A carrier's mass is the harmonic mean over directions.", "The distance to the next band is the least at one k-point, among the states within 0.1 eV of the edge.", "The masses are averaged over magnetic domains.", "A density-of-states mass is that of one band with both spins which would hold as many carriers.", "The moments are held in their order, which a real crystal may have lost at 300 K. Another order, even of nearly the same energy, can halve or double a heavy mass.", "These masses can depend strongly on the U, and with the same U two codes differed by a quarter in one of our tests. Real carriers in such a crystal may hop as small polarons, which are left out.", "Coordinates of k are in the reciprocal axes of the conventional cell.", "The remaining notes are on the crystal's structure and ground state.", "In our tests on five chlorides and bromides, the gap in r²SCAN with a U was up to 1.5 eV too narrow.", "r²SCAN+U+rVV10 can choose the wrong magnetic order, or give one to a crystal that really has none."], "caution": "Some of these results are doubtful; see the notes after them.", "structure": {"cell": {"a": 6.317, "c": 6.736}, "sites": [["K", "1a", 0, 0, 0], ["Cr", "2d", "1/3", "2/3", 0.5], ["Cl", "6k", 0.3699, 0, 0.2965]], "relaxed_in": "r²SCAN+U+rVV10 (U = 1 eV on Cr)", "starting_structure": "a calculated one from the Alexandria database"}, "values": {"electron_mass_mₑ": 11, "electron_masses_by_direction_mₑ": {"in the ab plane": 9.5, "along c": 16}, "electron_density_of_states_mass_mₑ": 11, "effective_density_of_conduction_states_at_300_K_per_cm3": 8.7e+20, "conduction_bottom_at": "near k = (0.26, 0.2, 0.38)", "distance_to_the_next_conduction_band_of_its_spin_eV": 0.47, "distance_to_the_conduction_bottom_of_the_other_spin_eV": 2.16, "hole_mass_mₑ": 17, "hole_masses_by_direction_mₑ": {"in the ab plane": 18, "along c": 15}, "hole_density_of_states_mass_mₑ": 14, "effective_density_of_valence_states_at_300_K_per_cm3": 1.3e+21, "valence_top_at": "L", "distance_to_the_next_valence_band_of_its_spin_eV": 1.76, "distance_to_the_valence_top_of_the_other_spin_eV": 2.79}, "ground_state": {"method": "r²SCAN+U+rVV10", "program": "dft", "energy_above_hull_meV_per_atom": 41, "magnetic_order": "ferromagnetic", "kind_of_order_is_decided_in_this_method": false}, "notes_on_the_results": {"notes": ["HSE06 puts a band edge in another valley, so the masses may differ from these.", "The gap of these bands, 0.18 eV, is well under HSE06's, 0.57, but HSE06 can overstate the gaps of such compounds, so either may be the nearer.", "The real crystal may be a metal, without these band edges.", "The remaining notes are on the crystal's structure and ground state.", "The magnetic order is undecided, since the lowest states are too close to rank with confidence.", "In its magnetic order, a distortion strains the crystal by up to 1.7% and shifts atoms by up to 0.08 Å, which is averaged out in the structure that is given."], "on_the_method": {"known_error": "We have no test on magnets or on bands as narrow as its electrons' and holes', whose masses depend strongly on the functional and the U, and whose real carriers often hop as small polarons."}}, "run_times": {"this_property": ["r²SCAN+U+rVV10 single point with band energies, 5 runs (9 atoms, 192 k-points, spin-polarised): from 8 s (bands at 2 k-points) to 79 s (bands at 320 k-points) on 16 vCPUs, summing to 3.0 min.", "BoltzTraP2, band interpolation and Boltzmann transport (9 atoms, 2 bands, 334 irreducible k-points): 2 s on 4 vCPUs (AMD EPYC).", "Together these used 48 vCPU-minutes."]}}